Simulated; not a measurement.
{"formula": "FePdPtAg", "space_group": "P4mm", "property": "magnetocrystalline anisotropy and orbital moments", "method": {"name": "r²SCAN with spin–orbit coupling, in the projected form, by second variation, summed by tetrahedra", "program": "dft", "known_error": "On 20 ferromagnetic metals in our tests, given their measured structures and orders, it had the measured easy direction for 16 and the anisotropy constant within a factor of two for 10, but another order can reverse its sign. r²SCAN has no unique form for spins that can tilt. On 60 random magnets with small cells, in the DFT code but with smearing, older PAW data and coarser k-meshes, the spin–orbit part in its multicollinear form, which we trust less, differed from the projected form's by a median of 21%, and had the other sign for 6. In the projected form, second variation came within 10% of self-consistent runs for 56 of the 58 of those that had both."}, "notes": ["With so heavy an element, second variation can be a third off a self-consistent result.", "The anisotropy is for 0 K, and includes the dipolar energy. We haven't tested the orbital moments against measurements.", "The remaining notes are on the crystal's structure and ground state.", "r²SCAN puts the magnetic metals Cr, Fe and Co too low in energy beside many of their compounds, so one that has been made can seem unstable, most of all where that element is among its competing phases.", "r²SCAN can give a metal moments that are too large, or that the real one lacks, and can choose the wrong order."], "structure": {"cell": {"a": 2.878, "c": 7.298}, "sites": [["Fe", "1a", 0, 0, 0], ["Pd", "1b", 0.5, 0.5, 0.2241], ["Pt", "1b", 0.5, 0.5, 0.7802], ["Ag", "1a", 0, 0, 0.4987]], "relaxed_in": "r²SCAN", "starting_structure": "a calculated one from the Alexandria database"}, "values": {"anisotropy_constant_MJ_per_m3": -6.7, "anisotropy_energy_meV_per_magnetic_atom": -2.5, "easy_plane_at_right_angles_to": "c", "direction_is_clear_of_the_k_point_error": true, "field_that_turns_it_out_of_the_plane_T": 22, "spin_magnetisation_T": 0.76, "orbital_moments_μB": {"spins along c": {"Fe": 0.066, "Pd": 0.034, "Pt": 0.096, "Ag": 0.001}, "spins along a": {"Fe": 0.038, "Pd": 0.034, "Pt": 0.104, "Ag": 0.004}}}, "ground_state": {"method": "r²SCAN", "program": "dft", "energy_above_hull_meV_per_atom": 33, "magnetic_order": "ferromagnetic"}, "notes_on_the_results": {"notes": ["Spin–orbit coupling is added to the collinear state by second variation. In r²SCAN the spin moments within atomic spheres are Fe 3.43, Pd 0.29, Pt 0.36 μB. The magnetic atoms are taken to be those of Fe.", "The spins lie in the plane at right angles to c. Along c they cost 2.53 meV per magnetic atom more, so K = −6.70 MJ/m³, to within about 0.42 from the k-points and how they are summed.", "In meV per magnetic atom, the energy along a less that along c is made of −2.10 from spin–orbit coupling in second variation with smearing, −0.32 from removing the smearing and −0.11 from the dipolar fields between the atoms (without a sample's shape). Half the change in each element's spin–orbit energy is Fe +0.11, Pd −0.20, Pt −1.91, Ag +0.10. That splits what two elements cause together equally between them, and would add up to the first part if second order were exact.", "Orbital moments are means over a site's atoms, projected on orthogonalised (Löwdin) atomic orbitals, in second variation, and positive where parallel to the atom's spin.", "As a magnet it has no easy axis, and so no magnetic hardness.", "The dipolar part is summed over the spin density of the run without spin–orbit coupling. It leaves out each atom's field on itself, taking an atom to be all the points that lie nearest to it.", "In its projected form, r²SCAN sees the spin density only along the direction that is being tested, so a tilt of the spins away from that direction has no exchange field.", "The finest k-mesh has 22,815 points. The directions' energies are summed on it by tetrahedra, which have no smearing but converge more slowly with the k-mesh. The density, the spin and orbital moments and the elements' shares have a Gaussian smearing of 0.1 eV. The PAW data and the cutoff, of 627 eV, are the defaults of the DFT code."]}, "run_times": {"this_property": ["r²SCAN single point (4 atoms, 845 k-points, spin-polarised): 30 s on 4 vCPUs (Intel Xeon).", "NumPy and SciPy, dipolar sum over the spin density: 2 s on 4 vCPUs (Intel Xeon).", "r²SCAN single point with force-theorem magnetic anisotropy, continued from the converged state, 2 runs (4 atoms, 845 k-points, spin-polarised): 4.0 min (6,760-point k-mesh for the non-self-consistent bands) and 7.3 min (22,815-point k-mesh for the non-self-consistent bands) on 4 vCPUs (Intel Xeon).", "Together these used 47 vCPU-minutes."]}}